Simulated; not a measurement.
{"formula": "Sn4(PO4)3", "space_group": "P6_3", "property": "Mössbauer parameters", "of": {"nucleus": "119Sn"}, "method": {"name": "r²SCAN", "program": "dft", "known_error": "In our tests its isomer shifts missed 27 measured ones by 0.12 mm/s on average, and its splittings were typically a quarter off, and too large for tin(II)."}, "notes": ["The parameters are for atoms at rest. Velocities are for the γ ray of 23.87 keV. The splitting has the sign of eQVzz, for the excited level's tabulated quadrupole moment Q of −132 mb (Stone, IAEA, INDC(NDS)-0833, 2021). A site's number counts its element's sites in the structure's order.", "The hyperfine field rests on the calculated magnetic order, leaves out its orbital and dipolar parts, and isn't given as a value. At Sb in Pd₂MnSb it was 15% too large (Phys. Rev. C 13, OSTI 7362589).", "The isomer shift is against CaSnO₃ or SnO₂, from the density at the nucleus by a straight line that is fitted to the measured shifts of 27 sites. How well it ranks similar crystals hasn't been tested.", "Spin–orbit coupling is left out, which can move the gradients at and beside Sn. In our tests it moved some heavy elements' by next to nothing, and Bi's in Bi₂Se₃ by over half.", "The gradients are those of the magnetic state, whose order, uneven filling of the orbitals or slight distortion can give a site a gradient or an asymmetry that the structure's symmetry forbids.", "The remaining notes are on the crystal's structure and ground state.", "r²SCAN can choose the wrong magnetic order, or give one to a crystal that really has none."], "caution": "The crystal's structure or ground state is in some doubt; see the notes after the results.", "structure": {"cell": {"a": 9.679, "c": 6.963}, "sites": [["Sn", "2b", "1/3", "2/3", 0], ["Sn", "6c", 0.0287, 0.2604, 0.3027], ["P", "6c", 0.0248, 0.6067, 0.3522], ["O", "6c", 0.0654, 0.713, 0.5306], ["O", "6c", 0.0978, 0.723, 0.1793], ["O", "6c", 0.098, 0.4989, 0.3565], ["O", "6c", 0.1595, 0.4945, 0.8312]], "relaxed_in": "r²SCAN", "starting_structure": "a calculated one from the Materials Project"}, "values": {"sites": {"Sn1": {"isomer_shift_mm_per_s": 1.91, "quadrupole_splitting_mm_per_s": 0.66, "Vzz_1e21_V_per_m2": -8.0, "asymmetry": 0, "Vzz_axis": "along c", "contact_hyperfine_field_T": null}, "Sn2": {"isomer_shift_mm_per_s": 3.33, "quadrupole_splitting_mm_per_s": 2.14, "Vzz_1e21_V_per_m2": -25.8, "asymmetry": 0.05, "Vzz_axis": "at 32° to its shortest bond (to O)", "contact_hyperfine_field_T": null}}, "mean_isomer_shift_mm_per_s": 2.98}, "ground_state": {"method": "r²SCAN", "program": "dft", "energy_above_hull_meV_per_atom": 95, "magnetic_order": "ferromagnetic", "kind_of_order_is_decided_in_this_method": false}, "notes_on_the_results": {"notes": ["At Sn1 the calculation gives a contact hyperfine field of +603.1 T, counted as positive along the crystal's net spin moment.", "At Sn2 the calculation gives a contact hyperfine field of +4.3 T, counted as positive along the crystal's net spin moment.", "By Löwdin's projections, Sn1's valence shell holds 1.30 s and 1.32 p electrons, of which the p orbital along the axis of Vzz holds 0.50 electrons, and the two across it 0.41 each on average; Sn2's valence shell holds 1.73 s and 1.29 p electrons, of which the p orbital along the axis of Vzz holds 0.62 electrons, and the two across it 0.34 each on average. These counts move charge from anions to cations, so they compare only between sites with like neighbours, and to about 0.03 electron. In our tests such counts followed large changes of a gradient, but not always those of about 10%. In a few test crystals an s electron was worth about +3.6 mm/s of shift, and a p electron −0.4.", "The remaining notes are on the crystal's structure and ground state.", "Started from a learned potential's guess instead, DFT relaxes the crystal into another form, with space group P6_3 and 15.18 Å³ per atom, which is 8 meV per atom lower.", "Another structure of this formula, one from the Materials Project in space group P6_3 too but with its atoms arranged differently, lies 8 meV per atom below the crystal.", "The magnetic order is undecided, since a rougher run with opposed spins, which are slight within the atomic spheres, ended near or below parallel spins and wasn't followed up.", "Where a spin is spread over several atoms, as here, the gap in r²SCAN was typically about half of HSE06's in our tests."]}, "run_times": {"this_property": ["r²SCAN single point with electric field gradients (38 atoms, 96 k-points, spin-polarised): 45 s on 16 vCPUs (Intel Xeon).", "r²SCAN single point (38 atoms, 96 k-points, spin-polarised): 68 s on 16 vCPUs (Intel Xeon).", "Together these used 30 vCPU-minutes."]}}